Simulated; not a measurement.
{"formula": "LaCr3(BO3)4", "space_group": "R32", "property": "band gap and magnetic moments under pressure", "method": {"name": "r²SCAN+U (U = 1 eV on Cr), from cells of slightly less and more volume with the shape and atoms relaxed, at 0 K", "program": "dft", "known_error": "In our tests of r²SCAN on nine mostly stiff crystals without moments, the gap's dE/d ln V was on average 1.0 eV from the measured one and its dE/dP 7 meV per GPa, though a soft crystal's error per GPa can be many times that, and those tests say nothing of a magnet's slopes."}, "notes": ["The remaining notes are on the crystal's structure and ground state.", "In our tests on oxides, the gap in r²SCAN with a U missed measured ones by 0.5 eV on average, and was about as often too wide as too narrow.", "r²SCAN+U can choose the wrong magnetic order, or give one to a crystal that really has none."], "caution": "The crystal's structure or ground state is in some doubt; see the notes after the results.", "values": {"gap_slope_with_pressure_meV_per_GPa": 23.9, "gap_slope_with_log_volume_eV": -4.18, "least_direct_gap_slope_with_log_volume_eV": -4.18, "log_moment_slope_with_log_volume": 0.16, "hydrostatic_bulk_modulus_GPa": 175}, "structure": {"cell": {"a": 9.561, "c": 7.587}, "sites": [["La", "3a", 0, 0, 0], ["Cr", "9d", 0.5567, 0, 0], ["B", "3b", 0, 0, 0.5], ["B", "9e", 0.4405, 0, 0.5], ["O", "9e", 0.586, 0, 0.5], ["O", "9e", 0.8552, 0, 0.5], ["O", "18f", 0.0308, 0.2197, 0.1887]], "relaxed_in": "r²SCAN+U (U = 1 eV on Cr)", "starting_structure": "a calculated one from the Alexandria database"}, "ground_state": {"method": "r²SCAN+U", "program": "dft", "energy_above_hull_meV_per_atom": 8, "band_gap_eV": 3.11, "magnetic_order": "ferromagnetic", "kind_of_order_is_decided_in_this_method": false}, "notes_on_the_results": {"notes": ["With 2% less and more volume (steps of 0.02 in ln V), and the shape and atoms relaxed, in the same magnetic order, the pressure changes by +3.64 and −3.36 GPa, which is a bulk modulus of 175 GPa. Each 1% of volume changes a by 0.19% and c by 0.62%.", "The r²SCAN+U gap changes by +81 meV when squeezed and by −86 meV when stretched, so dE/d ln V is −4.18 eV and dE/dP is 23.9 meV per GPa.", "The gap stays direct, so the least direct gap has nearly the same slope.", "The integral of the spin density's size, which is 0.47 μB per atom, changes by −0.30% when squeezed and by +0.33% when stretched, so d ln m/d ln V is 0.16. The net moment doesn't change.", "The remaining notes are on the crystal's structure and ground state.", "The magnetic order is undecided, since the lowest states are too close to rank with confidence.", "The gap depends on the order: in r²SCAN+U and on the same k-points, another state, with a net moment of 3.0 μB per formula unit, has a gap that is 0.26 eV wider."]}, "run_times": {"this_property": ["r²SCAN+U relaxation in a fixed cell, 5 runs (20 atoms, 6×6×6 k-mesh, spin-polarised): from 21 s (2 steps) to 37 s (5 steps) on 16 vCPUs (AMD EPYC), summing to 2.4 min.", "r²SCAN+U single point with band energies, 3 runs (20 atoms, 6×6×6 k-mesh, bands at 32 k-points, spin-polarised): 19 to 22 s each on 16 vCPUs (AMD EPYC), summing to 60 s.", "Together these used 55 vCPU-minutes."]}}